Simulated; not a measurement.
{"formula": "LiCl", "space_group": "Fm-3m", "property": "sound speeds, the Debye temperature, and rough estimates of the thermal conductivity", "method": {"name": "Christoffel's equation for sound, starting from the crystal as relaxed in PBEsol", "program": "dft", "run_in": "PBEsol", "by_quantity": ["Debye temperature, longitudinal speed of sound, transverse speed of sound: PBEsol, from the elastic constants"], "in_general": "The elastic constants, from strained cells in the ground state's own method, give the speeds and the Debye temperature. Cahill's model gives the conductivity of a glass, and Slack's formula a rough one for the crystal, with no scattering calculated and the anharmonicity guessed from Poisson's ratio. In our test on 51 measured crystals, with r²SCAN's elastic constants, Slack's was typically off by a factor of 2.6, either way. The ground state's own program gives the stresses. Our own scripts fit the elastic constants to them, and apply the published formulas."}, "structure": {"cell": {"a": 5.063}, "sites": [["Li", "4a", 0, 0, 0], ["Cl", "4b", 0.5, 0.5, 0.5]], "relaxed_in": "PBEsol", "starting_structure": "a measured one from the Crystallography Open Database"}, "values": {"longitudinal_sound_speed_of_a_polycrystal_in_km/s": 5.55, "shear_sound_speed_of_a_polycrystal_in_km/s": 3.31, "Debye_mean_of_the_sound_speeds_in_km/s": 3.66, "highest_sound_speed_in_any_direction_in_km/s": 5.65, "lowest_sound_speed_in_any_direction_in_km/s": 3.13, "acoustic_impedance_of_a_polycrystal_in_MRayl": 12.0, "Debye_temperature_from_the_elastic_constants_in_K": 430, "least_lattice_thermal_conductivity_at_300_K_by_Cahill's_model_in_W/(m_K)": 0.94, "lattice_thermal_conductivity_at_300_K_by_Slack's_formula_in_W/(m_K)": 15.1}, "notes_on_the_results": {"notes": ["Sound, from the elastic constants by the DFT code's PBEsol: in a polycrystal 5.55 km/s lengthwise and 3.31 in shear, from a bulk modulus of 35.2 GPa, a shear modulus of 23.7 GPa and a density of 2.17 g/cm³. Its acoustic impedance is 12.0 MRayl.", "The three waves' speeds in km/s are 5.41, 3.43 and 3.43 along a. Over all directions they range from 3.13 to 5.65.", "Debye temperature: 430 K, from a mean speed of 3.66 km/s, which is over the single crystal's directions and weights the slowest waves most.", "Cahill's model gives 0.94 W/(m K) at 300 K for the conductivity that its lattice would have as a glass, which is roughly the least that it could have.", "Slack's formula gives 15 W/(m K) at 300 K, for 2 atoms in the primitive cell and a Grüneisen parameter of 1.39, which is only guessed from Poisson's ratio, 0.23. No scattering of phonons was calculated."]}, "run_times": {"this_calculation": ["PBEsol relaxation in a fixed cell for the elastic constants, 2 runs (2 atoms, 8×8×8 k-mesh, 1 step): 1 s each on 4 vCPUs (Intel Xeon)."]}}